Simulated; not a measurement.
{"formula": "CsBaTaSe4", "space_group": "P2_1/m", "property": "orbital make-up of the electronic states", "method": {"name": "r²SCAN+rVV10, with Löwdin's projections of the states", "program": "our DFT code", "known_error": "In our tests on 61 crystals, our DFT code and VASP agreed within 0.05 eV on a centre and 1 point on a share nine times in ten, but another choice of orbitals often changes a share by 10 to 60% of itself, and typically moves a centre by 0.1 eV, or by 0.3 for an early metal's d and 0.7 for a metal's p."}, "notes": ["Our DFT code projects the states on free atoms' orbitals, made orthogonal by Löwdin's method, and our own script averages over energy, so counts and shares are approximate.", "A shell's centre is the mean energy of the middle 80% of its filled states, over all its element's atoms, and its marks are the means around their 10% and 90% points. Its count includes its share of the bonds, so a formally empty shell has one too.", "Energies are from the valence-band top, and states are counted down to −17 eV. A shell may have gaps between its marks, so its centre is a mean and needn't be a level. Weight in a distant band can pull a mark far out, and the centre too.", "The shares of the highest filled and the lowest empty state are means over any states that are degenerate with them. Those within 0.3 eV can differ, since a flatter band nearby can outweigh that state.", "The rest of the states lies in shells that aren't named, such as most elements' outer s, or in no orbital, as between the atoms. Most metals' empty p shells aren't projected on, so their neighbours' counts and shares take in part of that weight.", "The empty d shell of Ba is projected on for the shares, and not for the counts.", "The empty d shell of Cs isn't projected on, so the other atoms' shares take in part of that weight.", "The d shell of Ba is wide enough to take in part of the neighbours' states, so its weight in the filled states can be too high.", "These states are calculated without spin–orbit coupling, which would split Ba 5p, Cs 5p, Se 4p and Ta 5d.", "The remaining notes are on the crystal's structure and ground state.", "The gap in r²SCAN+rVV10 is typically 20 to 30% too narrow, by our tests."], "structure": {"cell": {"a": 7.071, "b": 7.29, "c": 10.097, "beta": 109.79}, "sites": [["Cs", "2e", 0.1826, 0.25, 0.4162], ["Ba", "2e", 0.2811, 0.25, 0.9669], ["Ta", "2e", 0.6818, 0.25, 0.7985], ["Se", "2e", 0.8631, 0.25, 0.0473], ["Se", "2e", 0.9031, 0.25, 0.6654], ["Se", "4f", 0.464, 0.51, 0.747]], "relaxed_in": "r²SCAN+rVV10", "starting_structure": "a calculated one from the Alexandria database"}, "values": {"filled_shells": {"Cs 5p": {"electrons_per_atom": 6.0, "centre_eV": -7.66, "lower_mark_eV": -7.7, "upper_mark_eV": -7.6}, "Ba 5p": {"electrons_per_atom": 6.0, "centre_eV": -12.44, "lower_mark_eV": -12.9, "upper_mark_eV": -11.5}, "Ta 5d": {"electrons_per_atom": 3.8, "centre_eV": null, "lower_mark_eV": null, "upper_mark_eV": -1.6}, "Se 4p": {"electrons_per_atom": 4.8, "centre_eV": -1.67, "lower_mark_eV": -2.9, "upper_mark_eV": -0.5}}, "shares_within_0.3_eV_of_the_valence_band_top_percent": {"Se 4p": 94, "Ba 5d": 3, "Ta 5d": 1, "the rest": 2}, "shares_within_0.3_eV_of_the_conduction_band_bottom_percent": {"Ta 5d": 57, "Se 4p": 23, "Ba 5d": 11, "the rest": 9}, "shares_of_the_highest_filled_state_percent": {"Se 4p": 95, "Ba 5d": 2, "Ta 5d": 2, "the rest": 2}, "shares_of_the_lowest_empty_state_percent": {"Ta 5d": 64, "Se 4p": 18, "Ba 5d": 8, "the rest": 9}}, "ground_state": {"method": "r²SCAN+rVV10", "program": "our DFT code", "energy_above_hull_meV_per_atom": 0, "magnetic_order": "none"}, "notes_on_the_results": {"notes": ["Part of Ta 5d lies far down, among the s bands, which pull its lower mark down to −7.5 eV, and can pull its centre too, which comes out at −2.32 eV, so neither is given as a value.", "The highest energy at which Cs 5p holds most of the states is −7.53 eV, and the next band begins 3.95 eV above that. The highest energy at which Ba 5p holds most of the states is −12.33 eV, with no empty range between that and the next filled states."]}, "run_times": {"this_property": ["Our DFT code, r²SCAN+rVV10 single point with density of states, 2 runs (14 atoms, 48 k-points, 432-point k-mesh for the density of states): 74 to 76 s each on 16 vCPUs (Intel Xeon).", "Of these, the runs added for the analysis of the shells (methods run: r²SCAN+rVV10) used 20 vCPU-minutes.", "Of these, the runs added for the analysis of the band edges (methods run: r²SCAN+rVV10) used 20 vCPU-minutes.", "A calculation may also rest on runs that weren't added for it."]}}